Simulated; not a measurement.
{"formula": "Y5Ru2Pt", "space_group": "I4/mcm", "property": "plasma frequency and Fermi velocity", "method": {"name": "r²SCAN", "program": "The DFT code and BoltzTraP2 26.3.1", "known_error": "In our tests on 28 metals, its plasma frequencies missed the measured ones by 13% in the median and were mostly too high, most of all in the magnets Fe and FeSn, at 1.7 and 2.6 times the measured."}, "notes": ["BoltzTraP2 interpolated the bands from 905 irreducible k-points. The sums over the Fermi surface are at 300 K, without spin–orbit coupling. The plasma frequency is Drude's, unscreened. All electrons are taken to have one mean free path λ, which isn't calculated. Correlations that make electrons heavier are left out.", "These are the figures of the magnetic order that is given, and can change much with that order."], "caution": "The crystal's structure or ground state is in some doubt; see the notes after the results.", "values": {"plasma_frequency_eV": 2.12, "rms_fermi_velocity_1e5_m_per_s": 2.36, "resistivity_times_mean_free_path_1e-16_ohm_m2": 28.1, "lowest_plasma_frequency_eV": 1.95, "highest_plasma_frequency_eV": 2.19, "resistivity_times_mean_free_path_along_best_axis_1e-16_ohm_m2": 26.7, "resistivity_times_mean_free_path_along_worst_axis_1e-16_ohm_m2": 31.4, "spin_polarisation_of_current_percent": -2}, "structure": {"cell": {"a": 7.359, "c": 14.07}, "sites": [["Y", "4c", 0, 0, 0], ["Y", "16l", 0.1762, 0.6762, 0.1407], ["Ru", "8h", 0.3779, 0.8779, 0], ["Pt", "4a", 0, 0, 0.25]], "relaxed_in": "r²SCAN", "starting_structure": "a calculated one from the Alexandria database"}, "ground_state": {"method": "r²SCAN", "program": "dft", "energy_above_hull_meV_per_atom": 23, "magnetic_order": "ferromagnetic", "kind_of_order_is_decided_in_this_method": false}, "notes_on_the_results": {"notes": ["The plasma frequency is 2.19 eV in the ab plane and 1.95 along c, with a root mean square of 2.12.", "The resistivity times λ is 26.7 × 10⁻¹⁶ Ω m² in the ab plane and 31.4 along c, with a harmonic mean of 28.1.", "The mean plasma frequency is 1.48 eV for the majority spin and 1.51 eV for the minority spin, which add in squares. In these sums the two spins have 0.35 and 0.39 states per eV and atom, with root-mean-square velocities of 2.41 and 2.31 × 10⁵ m/s. With one relaxation time, the current's spin polarisation is 2%, in favour of the minority spin.", "The remaining notes are on the crystal's structure and ground state.", "The magnetic order is undecided, since the lowest states are too close to rank with confidence. DFT often gives a metal weak moments that the real one lacks, so this one's may not be real."]}, "run_times": {"this_property": ["r²SCAN single point with band energies, 10 runs (16 atoms, 245 k-points, spin-polarised): from 51 s (bands at 66 k-points) to 2.3 min (bands at 320 k-points) on 16 vCPUs (AMD EPYC), summing to 17 min.", "BoltzTraP2, band interpolation and Boltzmann transport, 5 runs (16 atoms): from 5 s (17 bands, 66 irreducible k-points) to 10 s (17 bands, 905 irreducible k-points) on 4 vCPUs, summing to 35 s.", "Together these used 4.5 vCPU-hours."]}}